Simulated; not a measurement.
{"formula": "Hf2Ir3Si", "space_group": "R-3m", "property": "orbital make-up of the electronic states", "method": {"name": "r²SCAN, with Löwdin's projections of the states", "program": "our DFT code", "known_error": "In our tests on 61 crystals, our DFT code and VASP agreed within 0.05 eV on a centre and 1 point on a share nine times in ten, but another choice of orbitals often changes a share by 10 to 60% of itself, and typically moves a centre by 0.1 eV, or by 0.3 for an early metal's d and 0.7 for a metal's p."}, "notes": ["Our DFT code projects the states on free atoms' orbitals, made orthogonal by Löwdin's method, and our own script averages over energy, so counts and shares are approximate.", "A shell's centre is the mean energy of the middle 80% of its filled states, over all its element's atoms, and its marks are the means around their 10% and 90% points. Its count includes its share of the bonds, so a formally empty shell has one too.", "Energies are from the Fermi level, and states are counted down to −12 eV, or −17 for Hf 5d and Si 3p. A shell may have gaps between its marks, so its centre is a mean and needn't be a level. Weight in a distant band can pull a mark far out, and the centre too.", "Densities of states are of both spins, and are converged to about 5%, except beside narrow peaks and in dips. Those at the Fermi level are averaged over about 0.1 eV, so beside a steep edge they take in its tail.", "The rest of the states lies in shells that aren't named, such as most elements' outer s, or in no orbital, as between the atoms. Most metals' empty p shells aren't projected on, so their neighbours' counts and shares take in part of that weight.", "These states are calculated without spin–orbit coupling, which would split Hf 5d and Ir 5d."], "structure": {"cell": {"a": 5.331, "c": 11.657}, "sites": [["Hf", "6c", 0, 0, 0.3725], ["Ir", "9d", 0.5, 0, 0.5], ["Si", "3a", 0, 0, 0]], "relaxed_in": "r²SCAN", "starting_structure": "a calculated one from the Alexandria database"}, "values": {"filled_shells": {"Hf 5d": {"electrons_per_atom": 3.0, "centre_eV": -3.14, "lower_mark_eV": -6.4, "upper_mark_eV": -0.6}, "Ir 5d": {"electrons_per_atom": 8.0, "centre_eV": -3.64, "lower_mark_eV": -6.2, "upper_mark_eV": -1.1}, "Si 3p": {"electrons_per_atom": 2.8, "centre_eV": -5.04, "lower_mark_eV": -7.6, "upper_mark_eV": -1.3}}, "states_at_the_fermi_level_per_eV_per_atom": 0.44, "mean_states_per_eV_per_atom_in_ranges_from_the_fermi_level": {"−1.5 to 0 eV": 0.74, "−0.3 to 0 eV": 0.44, "0 to 0.3 eV": 0.48, "0 to 1.5 eV": 0.61}, "shares_at_the_fermi_level_percent": {"Hf 5d": 40, "Ir 5d": 36, "Si 3p": 9, "the rest": 15}, "states_at_the_fermi_level_per_eV_per_atom_of_its_element": {"Hf 5d": 0.53, "Ir 5d": 0.31, "Si 3p": 0.24}}, "ground_state": {"method": "r²SCAN", "program": "our DFT code", "energy_above_hull_meV_per_atom": 65, "magnetic_order": "none"}, "notes_on_the_results": {"notes": ["Within 1.5 eV of the Fermi level the density of states, per eV and atom and averaged over about 0.1 eV, is highest (1.13) at −1.15 eV. Within 1.5 eV of the Fermi level it is lowest (0.41) at the upper end of that range."]}, "run_times": {"this_property": ["Our DFT code, r²SCAN single point with density of states (6 atoms, 8×8×8 k-mesh, 15×15×15 k-mesh for the density of states): 39 s on 4 vCPUs (AMD EPYC)."]}}